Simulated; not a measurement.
{"formula": "Cs2Cr2UO9(NO3)2", "space_group": "P-1", "property": "refractive index and optical absorption", "method": {"name": "r²SCAN by independent particles, moved to HSE06's gap, without excitons, local fields, phonons or spin–orbit coupling", "program": "dft", "known_error": "In our tests on 54 crystals with direct gaps over 1.2 eV, it missed the refractive index measured below the gap by 3% on average, while Abbe numbers were about a quarter too high, and absorption near the edge was often only half the measured."}, "notes": ["The onsets share the error of HSE06's gap.", "Coordinates of k are in the reciprocal axes of the conventional cell.", "The remaining notes are on the crystal's structure and ground state.", "Where empty 5f levels set the gap, that in r²SCAN can be far narrower than a hybrid functional's, and we haven't tested it against measurement.", "With spin–orbit coupling a gap in r²SCAN is usually too narrow, so it needn't be nearer the real one than the gap without."], "caution": "The crystal's structure or ground state is in some doubt; see the notes after the results.", "values": {"refractive_index_at_long_wavelengths": 1.81, "electronic_permittivity": 3.28, "refractive_index_at_589_nm": 1.86, "refractive_index_at_589_nm_by_polarisation": {"at 37° from a": 1.79, "at 43° from c": 1.86, "at 36° from b": 1.93}, "birefringence_at_long_wavelengths": 0.115, "birefringence_at_589_nm": 0.136, "abbe_number": 20, "onset_of_direct_absorption_at_1_per_μm_eV": 3.96, "onset_above_band_gap_eV": 0.0, "onset_of_direct_absorption_at_10_per_μm_eV": 4.19, "direct_absorption_at_589_nm_per_μm": 0, "efficiency_of_an_ideal_solar_cell_0.5_μm_thick_by_direct_absorption_percent": 0.0}, "structure": {"cell": {"a": 8.227, "b": 8.381, "c": 11.883, "alpha": 71.27, "beta": 88.65, "gamma": 79.13}, "sites": [["Cs", "2i", 0.1891, 0.3584, 0.3947], ["Cs", "2i", 0.2285, 0.0952, 0.0663], ["Cr", "2i", 0.3188, 0.8098, 0.4518], ["Cr", "2i", 0.4906, 0.6757, 0.2564], ["U", "2i", 0.2793, 0.7685, 0.7726], ["N", "2i", 0.1429, 0.1407, 0.7271], ["N", "2i", 0.1854, 0.5626, 0.0104], ["O", "2i", 0.0835, 0.7529, 0.7221], ["O", "2i", 0.0929, 0.2924, 0.7084], ["O", "2i", 0.1248, 0.027, 0.8256], ["O", "2i", 0.1309, 0.4779, 0.1013], ["O", "2i", 0.1532, 0.7259, 0.9738], ["O", "2i", 0.1728, 0.7045, 0.4732], ["O", "2i", 0.2198, 0.0816, 0.6506], ["O", "2i", 0.2605, 0.9933, 0.3545], ["O", "2i", 0.2758, 0.4945, 0.9437], ["O", "2i", 0.3029, 0.6935, 0.2174], ["O", "2i", 0.3764, 0.8315, 0.5773], ["O", "2i", 0.4046, 0.5146, 0.7358], ["O", "2i", 0.4344, 0.1738, 0.8358], ["O", "2i", 0.4711, 0.7867, 0.8284], ["O", "2i", 0.4917, 0.6958, 0.4]], "relaxed_in": "r²SCAN", "starting_structure": "a measured one from the Crystallography Open Database"}, "ground_state": {"method": "r²SCAN", "program": "dft", "energy_above_hull_meV_per_atom": 0, "magnetic_order": "none"}, "notes_on_the_results": {"notes": ["Every transition is moved up by 1.36 eV, which makes the least direct gap 3.96 eV, as in HSE06. That is also its band gap.", "The transition across r²SCAN's least direct gap, at a point near k = (0.27, 0.07, −0.2), is forbidden or nearly so: its Kane energy 2|p|²/m is under 0.01 eV. The first transition at that point whose mean Kane energy is 1 eV or more lies 2.99 eV higher.", "Some polarisation reaches 1 per μm at 3.96 eV, and at 4.23 eV all of them do, a spread of 0.27 eV. The first polarisation lies at 33° from b and the last at 47° from a, 76° apart.", "Up to 11 eV, the mean ε₂, smoothed by 0.1 eV, has peaks of 3.4 at 4.9 eV, 6.4 at 7.1 eV, 2.6 at 8.9 eV and 1.7 at 10.0 eV.", "With an empty 5f shell, the real absorption can begin far under HSE06's gap. UO₃'s begins about 1 eV under it (Wei et al., Chem. Sci. 16, 6744, 2025), and uranyl salts absorb from 2.5 eV (Skrodzki et al., Sci. Rep. 8, 11629, 2018), though our HSE06 gives UO₂F₂ a gap of 5.0 eV. If p, d or f levels of uranium form a band edge, spin–orbit coupling mixes them, which can brighten a weak or forbidden transition, though not one that parity forbids, and can shrink the spread between polarisations. r²SCAN misplaces the f levels of uranium, so the transitions from or to them are unreliable.", "A uranyl group also absorbs light from about 2.5 eV (Skrodzki et al., 2018, Sci. Rep. 8, 11629), by an excitation within the group, which a band gap leaves out.", "The remaining notes are on the crystal's structure and ground state.", "The ground state's band edges weren't searched for again with spin–orbit coupling, so its gap with that may be too wide."]}, "run_times": {"this_property": ["HSE06 single point with band energies (44 atoms, 12 k-points, bands at 8 k-points): 9.5 min on 32 vCPUs (AMD EPYC).", "r²SCAN single point with independent-particle optics (44 atoms, 24 k-points, 356 bands, k·p interpolation between the k-points): 79 s on 16 vCPUs (AMD EPYC).", "r²SCAN single point with independent-particle optics (44 atoms, 24 k-points, 1 k-point for the optics, 118 empty bands): 68 s on 16 vCPUs (AMD EPYC).", "Together these used 5.7 vCPU-hours."]}}